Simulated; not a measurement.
{"formula": "Ge2VI6", "space_group": "C2/m", "property": "effective masses", "method": {"name": "r²SCAN+U+rVV10 without spin–orbit coupling or phonons, as the bare bands' conductivity masses, averaged over each edge's carriers at 300 K", "program": "The DFT code and BoltzTraP2 26.3.1", "known_error": "We have no test on magnets, whose masses depend strongly on the functional and the U."}, "notes": ["A carrier's mass is the harmonic mean over directions.", "The distance to the next band is the least at one k-point, among the states within 0.1 eV of the edge.", "A density-of-states mass is that of one band with both spins which would hold as many carriers.", "Spin–orbit coupling on its heavy atoms can change the masses markedly.", "The moments are held in their order, which a real crystal may have lost at 300 K. Another order, even of nearly the same energy, can halve or double a heavy mass.", "These masses can depend strongly on the U, and with the same U two codes differed by a quarter in one of our tests. Real carriers in such a crystal may hop as small polarons, which are left out.", "Coordinates of k are in the reciprocal axes of the conventional cell.", "The remaining notes are on the crystal's structure and ground state.", "In our tests on five chlorides and bromides, the gap in r²SCAN with a U was up to 1.5 eV too narrow.", "r²SCAN+U+rVV10 can choose the wrong magnetic order, or give one to a crystal that really has none."], "caution": "The crystal's structure or ground state is in some doubt; see the notes after the results.", "structure": {"cell": {"a": 18.279, "b": 4.175, "c": 8.442, "beta": 103.68}, "sites": [["Ge", "4i", 0.333, 0, 0.6659], ["V", "2a", 0, 0, 0], ["I", "4i", 0.1618, 0, 0.0778], ["I", "4i", 0.1638, 0, 0.5859], ["I", "4i", 0.5006, 0, 0.7649]], "relaxed_in": "r²SCAN+U+rVV10 (U = 1 eV on V)", "starting_structure": "a calculated one from the Alexandria database"}, "values": {"electron_mass_mₑ": 0.62, "electron_masses_by_direction_mₑ": {"along b": 0.29, "at 18° from the normal to the ab plane": 0.9, "at 18° from a": 3.6}, "electron_mass_within_layers_mₑ": 0.45, "electron_density_of_states_mass_mₑ": 1.4, "effective_density_of_conduction_states_at_300_K_per_cm3": 4.1e+19, "conduction_bottom_at": "zone-boundary point k = (0, 0, 0.5)", "distance_to_the_next_conduction_band_of_its_spin_eV": 0.02, "distance_to_the_conduction_bottom_of_the_other_spin_eV": 0.02, "hole_mass_mₑ": 1.3, "hole_masses_by_direction_mₑ": {"at 18° from the normal to the bc plane": 0.91, "at 18° from c": 1.5, "along b": 2.2}, "hole_mass_within_layers_mₑ": 1.3, "hole_density_of_states_mass_mₑ": 1.2, "effective_density_of_valence_states_at_300_K_per_cm3": 3.4e+19, "valence_top_at": "zone-boundary point k = (1, 0, −0.5)", "distance_to_the_next_valence_band_of_its_spin_eV": 0.35, "distance_to_the_valence_top_of_the_other_spin_eV": 0.44}, "ground_state": {"method": "r²SCAN+U+rVV10", "program": "dft", "energy_above_hull_meV_per_atom": 5, "magnetic_order": "ferromagnetic", "kind_of_order_is_decided_in_this_method": false}, "notes_on_the_results": {"notes": ["The conduction band comes within 0.02 eV of its bottom at the zone-boundary point k = (1, 0, −0.5) too.", "The remaining notes are on the crystal's structure and ground state.", "The magnetic order is undecided, since the lowest states are too close to rank with confidence.", "The gap depends on the order: in r²SCAN+U+rVV10 and on the same k-points, another state, with opposed spins and no net moment, has a gap that is 0.18 eV wider."]}, "run_times": {"this_property": ["r²SCAN+U+rVV10 single point with band energies, 6 runs (9 atoms, 150 k-points, spin-polarised): from 12 s (bands at 2 k-points) to 1.8 min (bands at 320 k-points) on 16 vCPUs (Intel Xeon), summing to 7.5 min.", "BoltzTraP2, band interpolation and Boltzmann transport (9 atoms, 10 bands, 556 irreducible k-points): 6 s on 4 vCPUs (AMD EPYC).", "Together these used 2.0 vCPU-hours."]}}